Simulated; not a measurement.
{"film": "amorphous silicon oxycarbide with 9% C and no H", "guest": "Bi", "charge": "0", "method": "Plane-wave PAW DFT in our DFT code, at Γ, in fixed periodic cells with one added atom of the guest. Many starts were proposed by a learned potential, and r²SCAN found every structure here, with a cutoff of 330 eV, coarse grids and a held total spin. Energies are single points at those structures, with a free spin and the program's search for lower electronic states, in r²SCAN, r²SCAN+rVV10 and PBEsol at 570 eV, and in HSE06 and DD-PBE0 at 510 eV. (The cutoffs are smooth, and the program's warnings quote their upper ends, 10% higher.) Another method may prefer another site, spin or path than r²SCAN's. DD-PBE0 is PBE0 with 1/ε∞ of exact exchange, here 0.39. A full shell with a wide gap was tested for a magnetic state only in r²SCAN. There is no spin–orbit coupling, and no thermal or zero-point term. A cell's highest filled and lowest empty Kohn–Sham levels are given where they lie at the guest, shifted for its images, which can put them outside the gap.", "cells": "The film is modelled by 5 periodic cells, with no surface, which were chosen from 12 for a low energy and a wide gap. Each was built from chosen groups, with no dangling bond, by Wooten, Winer and Weaire's bond switching on our own rough springs, at a chosen 2.3 g/cm³, so its chemistry is assumed, and a deposited film has more defects. The learned potential PET-MAD-S 1.6 then relaxed each, with or without a brief anneal, and kept whichever of 50 or more local disturbances lowered it, and r²SCAN+rVV10 relaxed it to zero stress. This record uses 3 of them.", "check_against_measurements": "This film and charge haven't been checked. In the method's main check, which it missed, singly charged ions' barriers in SiO₂ and As₂Se₃ were about a quarter too low. Six looser comparisons were from 56% too low to 31% too high, and four disputed or doubtful measurements were missed by factors of 2 to 9.", "known_errors": "Cells' barriers scatter by a median 21% of their mean. A missed chain leaves a barrier too high, and a missed site too low. Searched twice as hard from another seed, 11 barriers under 2.8 eV moved by a mean of 7% (37% at worst). Higher ones are usually too high: 11 moved by a mean of 12% (39% at worst), mostly downwards. The RPA, at r²SCAN's structures, differed from 113 full shells' barriers by a mean of 4%, and VASP's r²SCAN from 14 barriers by 1%. In cells four times as large, 9 barriers at charge +1 moved by a mean of 1.4%, and 3 other saddles weren't found again. Real films have rarer and deeper traps, and other defects, than a few small cells do.", "film_alone": {"atoms_in_a_cell": {"Si": 42, "C": 10, "O": 64}, "density_g_per_cm3": 2.38, "r²SCAN_permittivity_at_Γ_as_a_median_of_three_cells": {"static": 4.67, "optical": 2.57}, "gap_at_Γ_eV": {"r²SCAN": 5.34, "r²SCAN+rVV10": 5.29, "PBEsol": 4.69, "HSE06": 6.15, "DD-PBE0": 8.11}}, "definitions": "A cell's barrier is the highest top on the lowest chain of hops found that takes the guest from its lowest site to a site at least 10 Å away, and counts from the lowest site. The search, in r²SCAN, pulled the guest from the low sites in many directions, ran elastic bands between some of them, converged the saddles that mattered, and relaxed to both sides of each. The other methods were run only at the first site and r²SCAN's one or two highest tops, so they can miss their own highest. It's that atom's own barrier, with no field and no other defect. The charge is the whole cell's, and the barrier has no correction for its images. The film's strain energy is that of its atoms as they stand, with the guest taken away, over the untouched film. Its lasting change compares the last site with the first, each emptied and relaxed. Two of the film's atoms count as bonded up to 0.33 Å over their covalent radii's sum, unless both are Si, Ge, B or P and they share two or more N, O or C neighbours. A bond is listed as broken or made only if their distance also changes by over 0.5 Å, and a metal's contacts with metals, Si or Ge aren't listed.", "this_charge's_mean_energy_over_the_stablest_at_mid-gap_eV": {"r²SCAN": 0.0, "HSE06": 0.0}, "mean_barrier_eV": {"r²SCAN": 2.84, "r²SCAN+rVV10": 2.79, "PBEsol": 2.49, "HSE06": 2.9, "DD-PBE0": 2.99}, "methods_spread_percent_of_r²SCAN's": 18, "methods_agree_on_the_cells'_order": true, "rates": {"about": "log₁₀ of the rate a second of such a move, from each method's mean barrier, with an assumed prefactor of 10¹³ a second, no field, and the film and the charge unchanged. An error of 0.2 eV is 1.5 powers of ten at 400 °C.", "100 °C": {"r²SCAN": -25.4, "r²SCAN+rVV10": -24.7, "PBEsol": -20.6, "HSE06": -26.2, "DD-PBE0": -27.4, "r²SCAN's_slowest_and_fastest_cells": [-45.4, -2.3]}, "400 °C": {"r²SCAN": -8.3, "r²SCAN+rVV10": -7.9, "PBEsol": -5.6, "HSE06": -8.7, "DD-PBE0": -9.4, "r²SCAN's_slowest_and_fastest_cells": [-19.4, 4.5]}}, "by_cell": {"cell 1": {"search": "18 paths that a learned potential proposed, 1580 pulls (82 of them drawing together atoms of the film that had lost a bond) and 14 bands met 152 sites and 50 converged saddles, in 39,167 force calls, of which the last 14,221 gained little or nothing.", "barrier_eV": {"r²SCAN": 4.32, "r²SCAN+rVV10": 4.22, "PBEsol": 3.77, "HSE06": 4.42, "DD-PBE0": 4.53}, "r²SCAN": {"lowest_site": {"film's_bonds_changed": {"broken": {"Si–O": 1}}, "neighbours_Å": "O 2.13, Si 2.67", "guest's_Bader_charge_e": 0.78, "cell's_moment_μB": 1.0, "guest's_Hirshfeld_moment_μB": 0.79, "highest_filled_level": {"over_the_film's_valence_edge_eV": 2.16, "share_on_the_guest": 0.69}, "lowest_empty_level": {"over_the_film's_valence_edge_eV": 3.85, "share_on_the_guest": 0.66}, "film's_strain_energy_eV": 3.88, "atoms_within_3.6_Å_of_the_guest_xyz": "O 1.21 1.59 0.73; Si -1.58 0.56 2.08; O -1.25 2.32 -1.71; Si 1.99 1.30 2.12; O -1.19 -0.66 3.11; O 2.88 -0.05 1.98; O -3.14 0.31 1.71"}, "highest_top": {"distance_from_the_lowest_site_Å": 7.9, "film's_bonds_changed_since_then": {"broken": {"Si–C": 1}, "made": {"Si–O": 1}}, "neighbours_Å": "O 2.29, Si 2.51, O 2.64, O 2.70", "guest's_Bader_charge_e": 0.71, "cell's_moment_μB": 1.0, "guest's_Hirshfeld_moment_μB": 0.66, "highest_filled_level": {"over_the_film's_valence_edge_eV": 2.44, "share_on_the_guest": 0.27}, "lowest_empty_level": {"over_the_film's_valence_edge_eV": 3.82, "share_on_the_guest": 0.53}, "film's_strain_energy_eV": 3.74, "atoms_within_3.6_Å_of_the_guest_xyz": "O -2.07 -0.38 -0.92; Si 0.13 -1.07 2.27; O 1.17 1.20 -2.05; O 2.62 0.63 0.11; O -1.64 2.22 0.70; O 1.78 -1.10 2.05; C -2.43 -0.41 1.73; O -0.15 -3.00 -0.90; Si 2.46 1.61 -1.18; Si -2.94 -1.20 0.27; Si 3.03 -0.40 1.32; Si -2.57 0.66 -2.12; O -1.24 1.16 -2.95; Si 0.02 2.16 -2.64; Si -2.66 1.35 1.66; O -0.04 0.05 3.50; Si 0.34 -3.53 0.56"}, "hops": [{"top_eV": 1.74, "top_is": "a site with next to no barrier beside it", "neighbours_at_the_top_Å": "O 2.50, Si 2.67", "next_site_eV": 0.91, "neighbours_there_Å": "none (the nearest is O at 3.07)", "guest_moves_Å": 5.8, "film's_largest_move_Å": 1.4, "lesser_sites_passed": 5}, {"top_eV": 4.32, "neighbours_at_the_top_Å": "O 2.29, Si 2.51, O 2.64, O 2.70", "next_site_eV": 0.83, "neighbours_there_Å": "none (the nearest is O at 3.04)", "guest_moves_Å": 8.3, "film's_largest_move_Å": 0.1, "lesser_sites_passed": 1}], "film's_bonds_changed_at_the_end": {"made": {"Si–O": 1}}, "lasting_change_in_the_film_eV": 0.0}}, "cell 2": {"search": "185 pulls and 6 bands met 33 sites and 10 converged saddles, in 4,986 force calls, of which the last 3,621 gained little or nothing.", "barrier_eV": {"r²SCAN": 1.13, "r²SCAN+rVV10": 1.12, "PBEsol": 1.0, "HSE06": 1.12, "DD-PBE0": 1.17}, "r²SCAN": {"lowest_site": {"film's_bonds_changed": {"broken": {"Si–O": 1}}, "neighbours_Å": "O 2.08, Si 2.70", "guest's_Bader_charge_e": 0.82, "cell's_moment_μB": 1.0, "guest's_Hirshfeld_moment_μB": 0.81, "highest_filled_level": {"over_the_film's_valence_edge_eV": 2.02, "share_on_the_guest": 0.71}, "lowest_empty_level": {"over_the_film's_valence_edge_eV": 3.72, "share_on_the_guest": 0.67}, "film's_strain_energy_eV": 4.62, "atoms_within_3.6_Å_of_the_guest_xyz": "O -0.83 1.69 0.88; Si -0.64 0.49 -2.57; O 0.93 0.22 -3.10; Si -2.02 2.63 0.39; O 1.72 2.78 -1.36"}, "highest_top": {"distance_from_the_lowest_site_Å": 0.4, "film's_bonds_changed_since_then": {"made": {"Si–O": 1}}, "neighbours_Å": "O 2.25, Si 2.70", "guest's_Bader_charge_e": 0.5, "cell's_moment_μB": 1.0, "guest's_Hirshfeld_moment_μB": 0.88, "highest_filled_level": {"over_the_film's_valence_edge_eV": 1.85, "share_on_the_guest": 0.45}, "lowest_empty_level": {"over_the_film's_valence_edge_eV": 3.67, "share_on_the_guest": 0.73}, "film's_strain_energy_eV": 2.11, "atoms_within_3.6_Å_of_the_guest_xyz": "O -1.18 1.81 -0.64; Si -0.74 0.88 -2.44; O 0.79 0.71 -3.12"}, "hops": [{"top_eV": 1.13, "neighbours_at_the_top_Å": "O 2.25, Si 2.70", "next_site_eV": 0.17, "neighbours_there_Å": "none (the nearest is O at 3.55)", "guest_moves_Å": 1.8, "film's_largest_move_Å": 1.9}, {"top_eV": 0.85, "neighbours_at_the_top_Å": "none (the nearest is O at 2.90)", "next_site_eV": 0.17, "neighbours_there_Å": "none (the nearest is O at 3.55)", "guest_moves_Å": 11.6, "film's_largest_move_Å": 0.0, "lesser_sites_passed": 2}], "film's_bonds_changed_at_the_end": {"made": {"Si–O": 1}}, "lasting_change_in_the_film_eV": 0.0}}, "cell 3": {"search": "10 paths that a learned potential proposed, 374 pulls (35 of them drawing together atoms of the film that had lost a bond) and 36 bands met 83 sites and 35 converged saddles, in 11,556 force calls, of which the last 7,551 gained little or nothing.", "barrier_eV": {"r²SCAN": 3.06, "r²SCAN+rVV10": 3.01, "PBEsol": 2.7, "HSE06": 3.16, "DD-PBE0": 3.27}, "r²SCAN": {"lowest_site": {"film's_bonds_changed": {"broken": {"Si–O": 4}, "made": {"Si–O": 3}}, "neighbours_Å": "O 2.12, Si 2.70", "guest's_Bader_charge_e": 0.83, "cell's_moment_μB": 1.0, "guest's_Hirshfeld_moment_μB": 0.8, "highest_filled_level": {"over_the_film's_valence_edge_eV": 1.95, "share_on_the_guest": 0.71}, "lowest_empty_level": {"over_the_film's_valence_edge_eV": 3.66, "share_on_the_guest": 0.67}, "film's_strain_energy_eV": 4.14, "atoms_within_3.6_Å_of_the_guest_xyz": "O 2.11 0.13 -0.18; Si -0.20 1.19 -2.42; O 1.30 0.73 -2.86; O 0.46 3.20 -0.25; O -2.10 2.59 0.55; Si 3.18 0.91 0.70; O -1.49 0.45 -3.10"}, "highest_top": {"distance_from_the_lowest_site_Å": 2.1, "film's_bonds_changed_since_then": {"broken": {"Si–O": 1}, "made": {"Si–O": 2}}, "neighbours_Å": "Si 2.55, O 2.62, O 2.64", "guest's_Bader_charge_e": 0.58, "cell's_moment_μB": 1.0, "guest's_Hirshfeld_moment_μB": 0.78, "highest_filled_level": {"over_the_film's_valence_edge_eV": 1.87, "share_on_the_guest": 0.67}, "lowest_empty_level": {"over_the_film's_valence_edge_eV": 3.32, "share_on_the_guest": 0.66}, "film's_strain_energy_eV": 4.17, "atoms_within_3.6_Å_of_the_guest_xyz": "Si 2.38 0.92 -0.14; O 1.39 2.11 -0.71; O -0.07 1.26 -2.32; O -0.61 2.45 1.95; Si -0.64 0.15 -3.31; O -2.44 2.50 -0.04; O -0.20 -1.43 -3.18; O 3.26 0.38 -1.37"}, "hops": [{"top_eV": 2.89, "neighbours_at_the_top_Å": "O 2.31, Si 2.54, O 2.55", "next_site_eV": 2.17, "neighbours_there_Å": "O 2.14, Si 2.65", "guest_moves_Å": 1.8, "film's_largest_move_Å": 1.3}, {"top_eV": 3.06, "neighbours_at_the_top_Å": "Si 2.55, O 2.62, O 2.64", "next_site_eV": 0.85, "neighbours_there_Å": "O 2.22", "guest_moves_Å": 1.4, "film's_largest_move_Å": 3.0}, {"top_eV": 1.89, "neighbours_at_the_top_Å": "O 2.28, O 2.58, Si 2.74", "next_site_eV": 1.35, "neighbours_there_Å": "O 2.19, Si 2.69", "guest_moves_Å": 1.3, "film's_largest_move_Å": 1.0}, {"top_eV": 2.07, "neighbours_at_the_top_Å": "O 2.17, Si 2.60", "next_site_eV": 0.92, "neighbours_there_Å": "O 2.12, Si 2.62", "guest_moves_Å": 1.4, "film's_largest_move_Å": 1.4, "lesser_sites_passed": 1}, {"top_eV": 2.54, "neighbours_at_the_top_Å": "O 2.35, O 2.60", "next_site_eV": 0.86, "neighbours_there_Å": "none (the nearest is O at 3.37)", "guest_moves_Å": 11.6, "film's_largest_move_Å": 1.1, "lesser_sites_passed": 7}], "film's_bonds_changed_at_the_end": {"broken": {"Si–O": 3}, "made": {"Si–O": 4}}, "lasting_change_in_the_film_eV": -3.08}}}, "run_times": ["further relaxations at one charge, in r²SCAN at the searches' cutoff, in our DFT code, 3 runs (117 atoms): 110 to 194 s each on one H100.", "a stretch of the search for hops, in r²SCAN at the searches' cutoff, in our DFT code, 7 runs (117 atoms): 887 to 4,262 s each on one H100.", "searches for saddles and their ends with a learned potential, and not DFT, 4 runs (117 atoms): 212 to 257 s each on one shared H100.", "saddles from proposed paths, in r²SCAN at the searches' cutoff, in our DFT code, 2 runs (117 atoms): 325 to 469 s each on one H100.", "single points in r²SCAN, with the search for lower states, in our DFT code, 8 runs (116 to 117 atoms): 122 to 902 s each on 8 vCPUs (AMD EPYC 9755).", "single points in r²SCAN, then r²SCAN+rVV10, then PBEsol, with the search for lower states, in our DFT code, 7 runs (117 atoms): 186 to 423 s each on 8 vCPUs (AMD EPYC 9755).", "single points in HSE06, then DD-PBE0, with the search for lower states, in our DFT code, 7 runs (117 atoms): 23 to 34 s each on one H100.", "relaxations of the film with the guest taken out, in r²SCAN at the searches' cutoff, in our DFT code, 3 runs (116 atoms): 105 to 330 s each on 4 vCPUs (AMD EPYC 9755).", "bands that could complete a lower chain, in r²SCAN at the searches' cutoff, in our DFT code (117 atoms): 91 s on one H100."]}